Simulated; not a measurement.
{"formula": "SrTiO3", "space_group": "Pm-3m", "property": "point defect", "of": {"defect": "Pm on Sr's site"}, "method": {"name": "HSE06 supercell at one k-point, with the atoms relaxed from where r²SCAN left them after a search in PBEsol, and corrected for its size, with r²SCAN's changes of energy in a larger supercell of 130 atoms, with the 4f electrons of Pm held in the core, as many as Pm³⁺ has", "program": "VASP 6.6.1, with our DFT code for the band gap and the permittivities, and pydefect 0.10.1 for the correction", "known_error": "This sort of defect wasn't checked systematically, but donors' levels deeper than 0.1 eV were 0.3 eV from measured ones on average, and anion vacancies' 0.5 eV; any level at which the 4f shell of Pm gains or loses an electron is missing, and so is any charge that needs one; those tests had no larger supercell and no relaxation in the hybrid."}, "notes": ["Charges from +1 to −1 were calculated, in a supercell of 60 atoms whose images lie 9.6 Å apart. There, at one mean-value k-point, away from Γ, VASP relaxed eight defect structures with PBEsol, and then, with r²SCAN, the best at each charge that the defect held. A relaxation stops, often at its first step in the second functional, once it is predicted to gain under 4 meV more in the first or 8 meV in the second, and that gain is counted. One that runs out of steps may have up to 50 meV left. The size correction (after Kumagai and Oba) uses a static permittivity taken as over 200. In our DFT code's perturbation theory with r²SCAN a polar vibration is imaginary, at 87i cm⁻¹, so the crystal has no static permittivity of its own, and that vibration is taken as real and very soft.", "The 4f electrons of Pm are held in the core, so any band edge, level or trapping that they would bring is left out.", "A DX centre isn't ruled out, since the search has missed that deep state of charge −1 in other such donors. Only the nearest neighbours are listed, so longer bonds may be left out.", "A shallow level's depth isn't the hybrid's own, since the model takes its mass and permittivity from the study in r²SCAN. In such a compound of Ti, HSE06's gap may be too wide as well as too narrow, and the levels' depths err with it.", "The remaining notes are on the crystal's structure and ground state.", "The gap in r²SCAN is typically 20 to 30% too narrow, by our tests."], "caution": "Some of these results are doubtful; see the notes after them.", "values": {"host_band_gap_eV": 3.34, "stable_charges": [1, 0], "further_charges_may_be_stable": true, "transition_levels": [{"charges": "+1/0", "above_valence_band_eV": 3.34, "below_conduction_band_eV": 0.0, "kind": "shallow donor"}]}, "structure": {"cell": {"a": 3.907}, "sites": [["Sr", "1a", 0, 0, 0], ["Ti", "1b", 0.5, 0.5, 0.5], ["O", "3c", 0, 0.5, 0.5]], "relaxed_in": "r²SCAN", "starting_structure": "a measured one from the Crystallography Open Database"}, "ground_state": {"method": "r²SCAN", "program": "our DFT code", "energy_above_hull_meV_per_atom": 0, "magnetic_order": "none"}, "notes_on_the_results": {"notes": ["The perfect crystal gains by a distortion that a defect or a carrier set off in another calculation, so it is probably unstable at 0 K, and these numbers are for the undistorted form.", "VASP then relaxed the perfect cell and two of the defect's structures in HSE06, on the same lattice. The perfect cell's atoms hardly moved. The valence-band top is the perfect cell's highest level, moved by r²SCAN's step from its k-point to the true top, and the gap of 3.3 eV is HSE06's by our DFT code.", "With r²SCAN, VASP also relaxed the states that are stable or nearly so in a larger supercell, of 130 atoms whose images lie 12.4 Å apart, and corrected them likewise. That changed their energies by +0.02 eV at +1. HSE06 wasn't run in that cell, and its energies at those charges are given the same changes.", "As the Fermi level rises through the gap, the defect's charge goes from +1 to 0. (+1/0) is shallow: no deeper state of its electron was found, and a hydrogen-like model with a calculated band mass of 0.9 free-electron masses binds it by under 0.01 eV. No negative state was found to be stable in the gap.", "Counting from the valence-band top, the study from r²SCAN's energies, in the same gap, has (+1/0) shallow, under 0.01 eV from the conduction-band bottom by a hydrogen-like model.", "At a charge of +1, it has 12 O at 2.63 to 2.73 Å, where Sr had 12 O at 2.76 Å.", "In HSE06 some of the charge is in a band at a charge of 0, so that state is left out.", "The defect's own relaxation in HSE06 gained 0.00 eV at +1.", "These further numbers aren't settled. A state at a charge of 0 isn't counted, since some of the charge is in a band. If it is counted, then by HSE06's own states, at +1 and 0, (+1/0) lies 0.04 eV inside the conduction band. The energy of so spread an electron depends on the cell. At its one k-point, the perfect crystal's lowest empty level lies 0.37 eV above the conduction-band bottom, and the electron gains up to 0.18 eV by exchange with itself."]}, "run_times": {"this_property": ["Our DFT code, r²SCAN single point (5 atoms, 128 k-points): 6 s on 4 vCPUs (Intel Xeon Platinum 8259CL).", "Our DFT code, HSE06 single point (5 atoms, 128 k-points): 5 s on 16 vCPUs (AMD EPYC).", "Our DFT code, r²SCAN single point with band energies (5 atoms, 500 k-points, bands at 4 k-points): 4 s on 4 vCPUs (AMD EPYC).", "Our DFT code, r²SCAN DFPT Γ-point phonons, permittivity and Born charges with their ground state (5 atoms, 256 k-points, 256-point k-mesh for the density and further k-points of its own for the field's response): 16 s on 4 vCPUs (Intel Xeon 6975P-C).", "pydefect, finite-size charge corrections, 10 runs: 2 to 3 s each on 4 vCPUs, summing to 25 s.", "Its runs, timed or not, include those on the perfect crystal, and the semilocal search for the defect's structures."]}}